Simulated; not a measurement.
{"formula": "Ba3GaGe3", "space_group": "Imm2", "property": "electron–phonon coupling and superconductivity", "method": {"name": "Harmonic phonons and their coupling to the electrons by linear response in r²SCAN, without spin–orbit coupling, and then the isotropic Eliashberg equations, with an assumed μ* of 0.13, the conventional value (arXiv:cond-mat/9604124), which we take at the phonons' root mean square energy", "program": "dft", "known_error": "In our tests on 39 superconductors it gave 0.3 to 5.5 times the measured transition temperature, and typically 1.3 times, on 20 its λ was typically 1.5 times the value inferred from experiment, and a few metals that hardly superconduct, or don't, got transitions of up to 12 K."}, "notes": ["The mesh of phonons stands for a supercell 13 Å wide. The electrons' smearing of 0.4 eV, with which the phonons were calculated, can hide a weak charge-density wave. For the sums over the Fermi surface, the phonons and their coupling were interpolated onto a much denser mesh.", "Our own script gets the gap at 0 K, which is Δ and not 2Δ, from the isotropic transition by Mitrović's fit, the coherence length from that gap, and the penetration depth from λ and the plasma energy, as means over directions for a crystal without defects."], "values": {"electron_phonon_coupling_lambda": 0.68, "lambda_by_the_element_that_moves": {"Ba": 0.28, "Ga": 0.17, "Ge": 0.24}, "three_lowest_branches_share_of_lambda_percent": 43, "most_strongly_coupled_share_of_the_zone_that_gives_half_of_lambda_percent": 37, "superconducting_temperature_K": 2.1, "superconducting_temperature_at_other_mu_star_K": {"0.10": 2.9, "0.16": 1.5}, "superconducting_temperature_anisotropic_K": 2.4, "superconducting_temperature_by_mcmillans_formula_K": 2.3, "superconducting_temperature_by_allen_and_dynes_formula_K": 2.4, "superconducting_gap_meV": 0.32, "gap_spread_percent": 79, "london_penetration_depth_nm": 100, "coherence_length_nm": 170, "sommerfeld_coefficient_with_phonon_enhancement_mJ_per_K2_per_mol_of_formula_units": 10, "states_of_both_spins_at_fermi_level_per_eV_per_atom": 0.37, "plasma_energy_eV": 2.5, "root_mean_square_fermi_speed_1e6_m_per_s": 0.45, "coupling_weighted_logarithmic_mean_phonon_energy_meV": 7.9, "coupling_weighted_root_mean_square_phonon_energy_meV": 10, "lambda_times_mean_square_phonon_energy_meV2": 70, "phonon_energy_below_which_half_of_lambda_lies_meV": 8.1, "highest_phonon_energy_meV": 28}, "structure": {"cell": {"a": 4.294, "b": 5.07, "c": 19.785}, "sites": [["Ba", "2a", 0, 0, 0], ["Ba", "2a", 0, 0, 0.365], ["Ba", "2b", 0, 0.5, 0.6778], ["Ga", "2b", 0, 0.5, 0.2462], ["Ge", "2a", 0, 0, 0.5446], ["Ge", "2a", 0, 0, 0.8149], ["Ge", "2b", 0, 0.5, 0.1187]], "relaxed_in": "r²SCAN", "starting_structure": "a calculated one from the Alexandria database"}, "ground_state": {"method": "r²SCAN", "program": "dft", "energy_above_hull_meV_per_atom": 12, "magnetic_order": "none"}, "notes_on_the_results": {"notes": ["The anisotropic transition temperature is from equations that let the gap vary over the Fermi surface, and follow the density of states away from the Fermi level. At a quarter of that temperature, the middle 90% of the states at the Fermi level have gaps of 0.20 to 0.47 meV, a spread of 79% of their mean.", "With an eighth of the points on the mesh for the Fermi surface, λ comes out 2% higher, and the transition 0.1 K higher. The full mesh's density of states is within 3% of the converged one. The phonons' own mesh wasn't refined. The phonons were calculated directly at none of the wavevectors that would double the primitive cell, so an instability there could be missed."]}, "run_times": {"this_property": ["r²SCAN single point, 2 runs (7 atoms): 11 s (48 k-points) and 31 s (480 k-points) on 4 vCPUs (Intel Xeon).", "r²SCAN relaxation (7 atoms, 240 k-points, 3 steps): 9 s on 16 vCPUs (Intel Xeon).", "r²SCAN DFPT electron–phonon coupling with its ground state, Boltzmann resistivity and Eliashberg equations (7 atoms, 243 k-points, 9-point q-mesh, 4,608-point fine k- and q-mesh): 21 min on 60 vCPUs (Intel Xeon).", "Together these used 21 vCPU-hours."]}}